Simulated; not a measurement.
{"material": "amorphous SiO₂ on Si₃Ge", "family": "amorphous insulators on silicon, germanium and other cubic channels", "design": {"channel": "Si3Ge", "host": "Si", "guest": null, "share": 0.4, "nitrogen": 0}, "what": "one periodic stack of amorphous SiO₂ and Si₃Ge(001), with two interfaces", "formula": "Ge24O104Si108", "method": "A stack is periodic, with two abrupt interfaces on Si₃Ge(001), and has no native oxide, interlayer, hydrogen or fixed charge. The insulator has just enough extra anions to take the electrons of the faces' cut bonds. The channel is an unstrained, ordered cell of eight atoms, and not a random alloy. The insulator was melted and quenched between the faces by the learned potential PET-MAD, with every mass set to 25 u, under restraints that keep the channel whole, its back bonds free of anions, the anions apart and the film unpolarised. Then r²SCAN relaxed it for up to about eight steps at one k-point, with the channel's inner planes held, and lined up the two sides by the potentials at their atoms. The insulator's edges are medians over 6 cells of the glass alone, which PET-MAD quenched and r²SCAN relaxed. They are from PBE0 with 1/ε∞ of exact exchange, in one snapshot of PET-MAD's zero-point and 300 K vibrations. The channel's edges are HSE06's at r²SCAN's lattice, with the valence edge raised as spin–orbit coupling raises r²SCAN's. The code is our DFT code, but for the channel's lattice and spin–orbit shift and the glass's ε∞, which are VASP's.", "check_against_measurements": {"summary": "This method failed its check, against internal photoemission from one group on 12 channels and photoemission from seven groups on silicon. Between channels, a change in the insulator's conduction edge over the channel's valence edge was 0.68 eV off (root mean square), where 0.5 was allowed and predicting no change gives 0.70. A change of insulator was 0.69 eV off for electrons, against 0.64, and 0.87 for holes, against 0.92. Without silica, both were about twice as far off as predicting no change. Against internal photoemission, the conduction edges of insulators other than silica lay 0.5 eV too low on silicon, on average, and 0.5 eV too high on germanium. Barriers for holes were 0.7 eV too high on average, and Al₂O₃'s and HfO₂'s on silicon 0.9 to 2.3 eV too high. Nine of the alloy channels weren't compared, SiGe among them. The channel's gap, which the barrier for electrons subtracts, is unchecked, as are the density, the permittivity and the bonds.", "properties": {}}, "caveats": ["The potential feels no long-range field, and it sets where the ions near the interface end up, and so the interface's dipole. Melting eight pairs again in r²SCAN moved their mean barriers by up to 0.7 eV, and the standard errors leave that out.", "A stack has a gap if r²SCAN gives it over 0.3 eV at its one k-point. The others are averaged in, and the mean is unsound if they are the majority.", "By our own rule, a cell is partly crystallised if its cations' strongest Bragg peak is over half a perfect crystal's. Glassy ones have 0.15 to 0.4 of it, and some lie between.", "The hybrid's gaps of these glasses can miss those of real films by about 2 eV either way. Silica's is 9.9 eV against a measured 8.9 (Afanas'ev and Stesmans, 2000)."], "against_photoemission": "This very pair wasn't compared. In the check's SiO₂ on Si, the insulator's conduction edge over the channel's valence edge is 0.11 eV below the median of 3 series of measurements (whose values span 0.2 eV), and the barrier for holes is 1.13 eV above the median of 5 series of measurements (whose values span 0.5 eV). This design may miss by another amount.", "this_stack": {"electron_barrier_ev": 3.051, "hole_barrier_ev": 5.863, "r2scan_gap_at_one_k_point_ev": 0.467}, "mean_of_all_stacks": {"electron_barrier_ev": 3.341, "hole_barrier_ev": 5.574, "percent_with_a_gap": 80.0}, "partly_crystallised": false, "strongest_bragg_peak_of_the_cations": 0.183, "mean_atom_of_the_channel_faces": {"bonds_to_insulator_anions": 2.0, "bonds_to_insulator_cations": 0.0, "bonds_along_the_face": 0.0, "share_with_under_four_bonds": 0.062}, "largest_force_left_ev_angstrom": 0.022, "quench_ps": 13.8, "structure_from_learned_potential": {"lattice_angstrom": [[10.99, 0.0, 0.0], [0.0, 10.99, 0.0], [0.0, 0.0, 32.813]], "sites_fractional": [["Si", 0.0394, 0.0394, 0.4185], ["Si", 0.2445, 0.2393, 0.4086], ["Si", 0.0251, 0.519, 0.419], ["Si", 0.2265, 0.7291, 0.4198], ["Si", 0.501, 0.0333, 0.4387], ["Si", 0.7232, 0.2144, 0.4215], ["Si", 0.4459, 0.4412, 0.4171], ["Si", 0.7492, 0.7804, 0.4095], ["Ge", 0.1161, 0.3747, 0.3737], ["Si", 0.3846, 0.1076, 0.3783], ["Ge", 0.124, 0.876, 0.3786], ["Si", 0.3723, 0.6178, 0.3803], ["Ge", 0.6132, 0.3572, 0.3791], ["Si", 0.8786, 0.1272, 0.3797], ["Ge", 0.6015, 0.8896, 0.3747], ["Si", 0.8753, 0.6291, 0.3809], ["Si", 0.9921, 0.2478, 0.3341], ["Ge", 0.2522, 0.9951, 0.3348], ["Si", 0.9972, 0.7504, 0.3359], ["Ge", 0.2496, 0.5019, 0.3341], ["Si", 0.4956, 0.2394, 0.3342], ["Ge", 0.7546, 0.0006, 0.3352], ["Si", 0.4951, 0.7419, 0.3354], ["Ge", 0.7456, 0.4978, 0.3383], ["Si", 0.1236, 0.1264, 0.2931], ["Si", 0.3764, 0.3736, 0.2931], ["Si", 0.1236, 0.6264, 0.2931], ["Si", 0.3764, 0.8736, 0.2931], ["Si", 0.6236, 0.1264, 0.2931], ["Si", 0.8764, 0.3736, 0.2931], ["Si", 0.6236, 0.6264, 0.2931], ["Si", 0.8764, 0.8736, 0.2931], ["Si", 0.9986, 0.0014, 0.2521], ["Si", 0.2514, 0.2486, 0.2521], ["Si", 0.9986, 0.5014, 0.2521], ["Si", 0.2514, 0.7486, 0.2521], ["Si", 0.4986, 0.0014, 0.2521], ["Si", 0.7514, 0.2486, 0.2521], ["Si", 0.4986, 0.5014, 0.2521], ["Si", 0.7514, 0.7486, 0.2521], ["Ge", 0.1236, 0.3736, 0.2103], ["Si", 0.3764, 0.1264, 0.2103], ["Ge", 0.1236, 0.8736, 0.2103], ["Si", 0.3764, 0.6264, 0.2103], ["Ge", 0.6236, 0.3736, 0.2103], ["Si", 0.8764, 0.1264, 0.2103], ["Ge", 0.6236, 0.8736, 0.2103], ["Si", 0.8764, 0.6264, 0.2103], ["Si", 0.9986, 0.2486, 0.1675], ["Ge", 0.2514, 0.0014, 0.1675], ["Si", 0.9986, 0.7486, 0.1675], ["Ge", 0.2514, 0.5014, 0.1675], ["Si", 0.4986, 0.2486, 0.1675], ["Ge", 0.7514, 0.0014, 0.1675], ["Si", 0.4986, 0.7486, 0.1675], ["Ge", 0.7514, 0.5014, 0.1675], ["Si", 0.1236, 0.1264, 0.1256], ["Si", 0.3764, 0.3736, 0.1256], ["Si", 0.1236, 0.6264, 0.1256], ["Si", 0.3764, 0.8736, 0.1256], ["Si", 0.6236, 0.1264, 0.1256], ["Si", 0.8764, 0.3736, 0.1256], ["Si", 0.6236, 0.6264, 0.1256], ["Si", 0.8764, 0.8736, 0.1256], ["Si", 0.0027, 0.9955, 0.0855], ["Si", 0.2461, 0.2513, 0.0864], ["Si", 0.9935, 0.5056, 0.0835], ["Si", 0.2522, 0.7539, 0.0842], ["Si", 0.5025, 0.9965, 0.0829], ["Si", 0.7551, 0.2455, 0.0836], ["Si", 0.5039, 0.5026, 0.0845], ["Si", 0.7523, 0.7514, 0.0824], ["Ge", 0.1104, 0.3669, 0.0444], ["Si", 0.376, 0.1312, 0.0466], ["Ge", 0.1241, 0.8737, 0.0405], ["Si", 0.3936, 0.6469, 0.0446], ["Ge", 0.6304, 0.373, 0.0419], ["Si", 0.8783, 0.1124, 0.0442], ["Ge", 0.6259, 0.8718, 0.0374], ["Si", 0.8885, 0.6424, 0.0384], ["Si", 0.0098, 0.2165, 0.0014], ["Ge", 0.2345, 0.029, 0.0024], ["Si", 0.9976, 0.7835, 0.9894], ["Ge", 0.2651, 0.4997, 0.0173], ["Si", 0.4678, 0.2783, 0.0063], ["Ge", 0.7686, 0.987, 0.9933], ["Si", 0.5235, 0.7347, 0.9899], ["Ge", 0.7353, 0.5303, 0.0022], ["O", 0.4824, 0.2843, 0.5255], ["O", 0.956, 0.7714, 0.7997], ["O", 0.6352, 0.6564, 0.7232], ["O", 0.1682, 0.3263, 0.7793], ["O", 0.8776, 0.2528, 0.818], ["O", 0.9409, 0.6139, 0.661], ["O", 0.9999, 0.7273, 0.592], ["Si", 0.6198, 0.8151, 0.4843], ["O", 0.7513, 0.0101, 0.5925], ["O", 0.0102, 0.4563, 0.7143], ["Si", 0.9331, 0.7398, 0.6353], ["O", 0.0342, 0.7666, 0.8742], ["O", 0.9009, 0.2617, 0.7366], ["O", 0.6043, 0.8925, 0.736], ["Si", 0.6534, 0.8178, 0.8383], ["Si", 0.0435, 0.5884, 0.6965], ["Si", 0.5422, 0.945, 0.6956], ["O", 0.6749, 0.7524, 0.7944], ["Si", 0.622, 0.3765, 0.7755], ["O", 0.8889, 0.875, 0.9776], ["O", 0.5376, 0.3756, 0.8153], ["O", 0.5355, 0.3828, 0.5967], ["O", 0.1213, 0.1346, 0.9824], ["O", 0.2736, 0.1756, 0.534], ["Si", 0.4498, 0.2934, 0.8423], ["Si", 0.4988, 0.4, 0.6436], ["O", 0.1443, 0.1433, 0.4308], ["Si", 0.2405, 0.829, 0.5107], ["Si", 0.318, 0.5792, 0.6657], ["Si", 0.8165, 0.2928, 0.7752], ["O", 0.3471, 0.6826, 0.6317], ["O", 0.1287, 0.3586, 0.519], ["O", 0.3812, 0.9509, 0.7901], ["O", 0.4851, 0.319, 0.889], ["O", 0.4021, 0.6021, 0.706], ["O", 0.0514, 0.6868, 0.7334], ["O", 0.4879, 0.0727, 0.7111], ["O", 0.7612, 0.4332, 0.78], ["Si", 0.1749, 0.2938, 0.8273], ["Si", 0.8301, 0.1002, 0.5637], ["O", 0.9623, 0.7955, 0.5154], ["O", 0.3098, 0.3359, 0.839], ["Si", 0.9401, 0.2882, 0.8611], ["O", 0.0661, 0.3625, 0.8511], ["O", 0.5127, 0.4773, 0.4586], ["O", 0.6862, 0.4397, 0.5122], ["O", 0.0011, 0.8326, 0.6666], ["O", 0.3038, 0.9755, 0.9553], ["O", 0.4751, 0.784, 0.9448], ["O", 0.3585, 0.4472, 0.6479], ["Si", 0.2257, 0.0176, 0.663], ["O", 0.2735, 0.3758, 0.9249], ["O", 0.226, 0.5633, 0.9696], ["O", 0.7984, 0.802, 0.6291], ["O", 0.6197, 0.6267, 0.9805], ["O", 0.6982, 0.0473, 0.9534], ["Si", 0.4298, 0.8023, 0.8984], ["O", 0.4783, 0.5252, 0.5357], ["O", 0.4571, 0.1492, 0.8302], ["O", 0.5221, 0.8938, 0.4572], ["O", 0.5445, 0.4414, 0.7408], ["O", 0.6126, 0.8713, 0.5298], ["O", 0.5404, 0.7598, 0.8674], ["Si", 0.7568, 0.9446, 0.6364], ["O", 0.3134, 0.1615, 0.9028], ["O", 0.4444, 0.8476, 0.6787], ["O", 0.1337, 0.2577, 0.5953], ["O", 0.4248, 0.1025, 0.4751], ["O", 0.7397, 0.196, 0.5402], ["O", 0.285, 0.7676, 0.8967], ["O", 0.9757, 0.9714, 0.8403], ["Si", 0.5418, 0.5539, 0.7095], ["Si", 0.2204, 0.235, 0.7453], ["Si", 0.4586, 0.0047, 0.8281], ["O", 0.0021, 0.5635, 0.5338], ["O", 0.6777, 0.2383, 0.7675], ["Si", 0.9356, 0.8299, 0.8445], ["O", 0.1452, 0.9433, 0.5134], ["O", 0.1796, 0.7201, 0.5371], ["O", 0.3545, 0.2639, 0.7273], ["Si", 0.2593, 0.9638, 0.7591], ["O", 0.8018, 0.4805, 0.9562], ["O", 0.481, 0.8549, 0.5983], ["Si", 0.0627, 0.0665, 0.8634], ["Si", 0.3832, 0.2789, 0.9218], ["O", 0.6319, 0.1031, 0.4345], ["O", 0.9702, 0.285, 0.6566], ["O", 0.1517, 0.1489, 0.8355], ["O", 0.9984, 0.9291, 0.7385], ["O", 0.9789, 0.9749, 0.4582], ["O", 0.4625, 0.2299, 0.9596], ["O", 0.7723, 0.2723, 0.4638], ["O", 0.5838, 0.5018, 0.6652], ["O", 0.1256, 0.2417, 0.7086], ["O", 0.1756, 0.582, 0.6752], ["Si", 0.6869, 0.7749, 0.7453], ["Si", 0.1757, 0.4828, 0.9322], ["O", 0.8989, 0.3528, 0.5267], ["O", 0.4016, 0.9524, 0.8788], ["Si", 0.9983, 0.3138, 0.7039], ["Si", 0.4872, 0.9119, 0.5534], ["Si", 0.902, 0.3877, 0.9399], ["O", 0.1596, 0.5784, 0.8953], ["O", 0.6029, 0.6696, 0.4883], ["Si", 0.7662, 0.3143, 0.5111], ["O", 0.2443, 0.9562, 0.7089], ["O", 0.1272, 0.6217, 0.4299], ["Si", 0.9122, 0.8969, 0.7004], ["Si", 0.451, 0.3955, 0.5569], ["O", 0.5138, 0.2706, 0.6663], ["O", 0.1792, 0.8524, 0.7777], ["O", 0.8615, 0.3654, 0.8928], ["O", 0.4783, 0.0585, 0.5528], ["Si", 0.1412, 0.722, 0.9046], ["Si", 0.998, 0.9365, 0.5054], ["O", 0.9106, 0.0251, 0.5308], ["O", 0.2659, 0.9121, 0.6309], ["O", 0.8449, 0.9995, 0.6729], ["O", 0.2226, 0.1028, 0.7659], ["O", 0.2622, 0.7886, 0.4635], ["Si", 0.3845, 0.824, 0.6342], ["O", 0.7489, 0.8178, 0.4581], ["O", 0.626, 0.9643, 0.6562], ["O", 0.3374, 0.3426, 0.4302], ["O", 0.913, 0.2655, 0.9676], ["O", 0.3797, 0.3944, 0.0026], ["O", 0.7908, 0.8197, 0.8579], ["O", 0.9745, 0.1634, 0.8854], ["O", 0.0963, 0.0731, 0.6468], ["Si", 0.0075, 0.4358, 0.5102], ["O", 0.5953, 0.9528, 0.8301], ["Si", 0.2069, 0.2927, 0.5547], ["Si", 0.4197, 0.1872, 0.6909], ["Si", 0.2879, 0.0214, 0.9095], ["O", 0.9861, 0.4574, 0.4618], ["O", 0.3091, 0.3902, 0.5678], ["Si", 0.575, 0.5294, 0.4989], ["Si", 0.0461, 0.8056, 0.7625], ["Si", 0.0347, 0.1919, 0.6246], ["O", 0.0845, 0.7528, 0.9498], ["O", 0.0409, 0.4357, 0.9424], ["O", 0.3196, 0.1318, 0.6598], ["O", 0.9252, 0.1602, 0.5943], ["O", 0.8152, 0.8034, 0.7225], ["O", 0.3717, 0.8605, 0.5283], ["Si", 0.4149, 0.1531, 0.5214], ["O", 0.1544, 0.9887, 0.8925], ["Si", 0.0351, 0.7008, 0.5452]]}, "structure_after_r2scan": {"lattice_angstrom": [[10.99, 0.0, 0.0], [0.0, 10.99, 0.0], [0.0, 0.0, 32.813]], "sites_fractional": [["Si", 0.0349, 0.0465, 0.4178], ["Si", 0.2379, 0.2472, 0.4085], ["Si", 0.0216, 0.5282, 0.4191], ["Si", 0.2239, 0.7338, 0.4183], ["Si", 0.4932, 0.0425, 0.438], ["Si", 0.7179, 0.2192, 0.4212], ["Si", 0.4408, 0.4464, 0.4172], ["Si", 0.742, 0.7881, 0.4091], ["Ge", 0.1094, 0.3817, 0.3739], ["Si", 0.3783, 0.1162, 0.3795], ["Ge", 0.121, 0.8817, 0.3783], ["Si", 0.3708, 0.6223, 0.3803], ["Ge", 0.6088, 0.3623, 0.3795], ["Si", 0.8742, 0.1325, 0.3795], ["Ge", 0.5927, 0.895, 0.3741], ["Si", 0.872, 0.6354, 0.381], ["Si", 0.9916, 0.2492, 0.3338], ["Ge", 0.254, 0.9981, 0.3348], ["Si", 0.9976, 0.7523, 0.3354], ["Ge", 0.2496, 0.5029, 0.334], ["Si", 0.4952, 0.24, 0.3344], ["Ge", 0.755, 0.9997, 0.3352], ["Si", 0.496, 0.742, 0.3345], ["Ge", 0.7449, 0.4991, 0.3382], ["Si", 0.1236, 0.1264, 0.2931], ["Si", 0.3764, 0.3736, 0.2931], ["Si", 0.1236, 0.6264, 0.2931], ["Si", 0.3764, 0.8736, 0.2931], ["Si", 0.6236, 0.1264, 0.2931], ["Si", 0.8764, 0.3736, 0.2931], ["Si", 0.6236, 0.6264, 0.2931], ["Si", 0.8764, 0.8736, 0.2931], ["Si", 0.9986, 0.0014, 0.2521], ["Si", 0.2514, 0.2486, 0.2521], ["Si", 0.9986, 0.5014, 0.2521], ["Si", 0.2514, 0.7486, 0.2521], ["Si", 0.4986, 0.0014, 0.2521], ["Si", 0.7514, 0.2486, 0.2521], ["Si", 0.4986, 0.5014, 0.2521], ["Si", 0.7514, 0.7486, 0.2521], ["Ge", 0.1236, 0.3736, 0.2103], ["Si", 0.3764, 0.1264, 0.2103], ["Ge", 0.1236, 0.8736, 0.2103], ["Si", 0.3764, 0.6264, 0.2103], ["Ge", 0.6236, 0.3736, 0.2103], ["Si", 0.8764, 0.1264, 0.2103], ["Ge", 0.6236, 0.8736, 0.2103], ["Si", 0.8764, 0.6264, 0.2103], ["Si", 0.9986, 0.2486, 0.1675], ["Ge", 0.2514, 0.0014, 0.1675], ["Si", 0.9986, 0.7486, 0.1675], ["Ge", 0.2514, 0.5014, 0.1675], ["Si", 0.4986, 0.2486, 0.1675], ["Ge", 0.7514, 0.0014, 0.1675], ["Si", 0.4986, 0.7486, 0.1675], ["Ge", 0.7514, 0.5014, 0.1675], ["Si", 0.1236, 0.1264, 0.1256], ["Si", 0.3764, 0.3736, 0.1256], ["Si", 0.1236, 0.6264, 0.1256], ["Si", 0.3764, 0.8736, 0.1256], ["Si", 0.6236, 0.1264, 0.1256], ["Si", 0.8764, 0.3736, 0.1256], ["Si", 0.6236, 0.6264, 0.1256], ["Si", 0.8764, 0.8736, 0.1256], ["Si", 0.0016, 0.9964, 0.0857], ["Si", 0.2452, 0.252, 0.0867], ["Si", 0.9931, 0.5057, 0.084], ["Si", 0.253, 0.7543, 0.0845], ["Si", 0.5022, 0.9965, 0.0832], ["Si", 0.7551, 0.2459, 0.0839], ["Si", 0.5046, 0.5024, 0.0845], ["Si", 0.7504, 0.7535, 0.0827], ["Ge", 0.1092, 0.3678, 0.0445], ["Si", 0.3771, 0.133, 0.0471], ["Ge", 0.1261, 0.8753, 0.041], ["Si", 0.3926, 0.6465, 0.0447], ["Ge", 0.633, 0.3742, 0.0415], ["Si", 0.8763, 0.1128, 0.0444], ["Ge", 0.626, 0.8758, 0.0369], ["Si", 0.8888, 0.6448, 0.0394], ["Si", 0.0088, 0.2176, 0.003], ["Ge", 0.2336, 0.0336, 0.0041], ["Si", 0.9963, 0.7862, 0.9916], ["Ge", 0.2627, 0.5007, 0.0187], ["Si", 0.4674, 0.2829, 0.0078], ["Ge", 0.7691, 0.99, 0.9935], ["Si", 0.5238, 0.7338, 0.992], ["Ge", 0.7378, 0.5339, 0.0034], ["O", 0.4798, 0.2882, 0.5274], ["O", 0.9525, 0.7798, 0.8009], ["O", 0.639, 0.6563, 0.7258], ["O", 0.17, 0.3349, 0.7808], ["O", 0.8755, 0.2549, 0.82], ["O", 0.9457, 0.6256, 0.6602], ["O", 0.0031, 0.7412, 0.5919], ["Si", 0.6108, 0.8225, 0.4835], ["O", 0.7498, 0.0194, 0.5925], ["O", 0.9928, 0.4679, 0.7155], ["Si", 0.9356, 0.7521, 0.6349], ["O", 0.0332, 0.7731, 0.8754], ["O", 0.9046, 0.2652, 0.7392], ["O", 0.595, 0.8915, 0.7356], ["Si", 0.6516, 0.8266, 0.8396], ["Si", 0.0392, 0.5962, 0.6978], ["Si", 0.5376, 0.9474, 0.6949], ["O", 0.6737, 0.7618, 0.7955], ["Si", 0.6219, 0.3782, 0.776], ["O", 0.8896, 0.8774, 0.9786], ["O", 0.5359, 0.3793, 0.8153], ["O", 0.5359, 0.3881, 0.598], ["O", 0.1198, 0.1367, 0.983], ["O", 0.2668, 0.1877, 0.5353], ["Si", 0.4487, 0.2994, 0.8434], ["Si", 0.4991, 0.4057, 0.6447], ["O", 0.1393, 0.1494, 0.4313], ["Si", 0.234, 0.8338, 0.5085], ["Si", 0.316, 0.584, 0.6682], ["Si", 0.8167, 0.2951, 0.7771], ["O", 0.3333, 0.689, 0.6339], ["O", 0.1269, 0.3789, 0.5225], ["O", 0.3723, 0.9633, 0.7913], ["O", 0.4894, 0.3226, 0.8895], ["O", 0.4056, 0.609, 0.7071], ["O", 0.0443, 0.6966, 0.7339], ["O", 0.4883, 0.0766, 0.7109], ["O", 0.7605, 0.435, 0.7815], ["Si", 0.1751, 0.3014, 0.8288], ["Si", 0.8281, 0.1109, 0.5638], ["O", 0.9526, 0.8075, 0.516], ["O", 0.3095, 0.3449, 0.8408], ["Si", 0.9394, 0.2922, 0.8628], ["O", 0.0638, 0.3679, 0.8517], ["O", 0.5043, 0.4784, 0.4601], ["O", 0.6851, 0.4479, 0.511], ["O", 0.9991, 0.8451, 0.6673], ["O", 0.3048, 0.9797, 0.9569], ["O", 0.4742, 0.7851, 0.9466], ["O", 0.3594, 0.4536, 0.65], ["Si", 0.2213, 0.0266, 0.6634], ["O", 0.2825, 0.3855, 0.9252], ["O", 0.2199, 0.5655, 0.9712], ["O", 0.7996, 0.811, 0.629], ["O", 0.6208, 0.6275, 0.9809], ["O", 0.7008, 0.0435, 0.952], ["Si", 0.4289, 0.8066, 0.9004], ["O", 0.4799, 0.5305, 0.5371], ["O", 0.4529, 0.1556, 0.8311], ["O", 0.5127, 0.9038, 0.4581], ["O", 0.5459, 0.4426, 0.7409], ["O", 0.6039, 0.875, 0.5298], ["O", 0.5398, 0.7674, 0.8689], ["Si", 0.7544, 0.9524, 0.636], ["O", 0.3158, 0.1681, 0.9052], ["O", 0.4367, 0.8542, 0.678], ["O", 0.1297, 0.2713, 0.5974], ["O", 0.4174, 0.1108, 0.4758], ["O", 0.7367, 0.2056, 0.5406], ["O", 0.2841, 0.7725, 0.8983], ["O", 0.9788, 0.9786, 0.8412], ["Si", 0.5441, 0.5576, 0.7105], ["Si", 0.2173, 0.2442, 0.7459], ["Si", 0.4533, 0.0112, 0.8295], ["O", 0.9852, 0.5745, 0.5347], ["O", 0.6784, 0.2401, 0.7685], ["Si", 0.935, 0.8381, 0.846], ["O", 0.1402, 0.949, 0.5122], ["O", 0.1704, 0.7234, 0.5337], ["O", 0.3546, 0.2638, 0.7294], ["Si", 0.2521, 0.9731, 0.7595], ["O", 0.8128, 0.4898, 0.9578], ["O", 0.4705, 0.8569, 0.5978], ["Si", 0.0657, 0.0729, 0.8648], ["Si", 0.3889, 0.285, 0.9233], ["O", 0.6262, 0.1107, 0.4364], ["O", 0.963, 0.293, 0.6584], ["O", 0.1553, 0.1561, 0.8369], ["O", 0.9909, 0.9384, 0.7395], ["O", 0.9721, 0.9832, 0.4577], ["O", 0.4692, 0.2362, 0.9607], ["O", 0.7704, 0.2774, 0.4634], ["O", 0.5854, 0.5072, 0.666], ["O", 0.1278, 0.2658, 0.7084], ["O", 0.176, 0.5787, 0.681], ["Si", 0.6839, 0.7802, 0.7464], ["Si", 0.1778, 0.4857, 0.9328], ["O", 0.8971, 0.3582, 0.5262], ["O", 0.4001, 0.9577, 0.88], ["Si", 0.9937, 0.3249, 0.7052], ["Si", 0.4778, 0.9154, 0.5528], ["Si", 0.9047, 0.3896, 0.9412], ["O", 0.1577, 0.5834, 0.8966], ["O", 0.5934, 0.6763, 0.4871], ["Si", 0.7641, 0.3217, 0.5102], ["O", 0.2403, 0.9648, 0.7092], ["O", 0.1258, 0.6277, 0.4309], ["Si", 0.9069, 0.9064, 0.7008], ["Si", 0.4512, 0.4009, 0.5581], ["O", 0.5127, 0.2771, 0.6679], ["O", 0.1737, 0.8602, 0.7777], ["O", 0.859, 0.3677, 0.8944], ["O", 0.4663, 0.0619, 0.5534], ["Si", 0.1393, 0.7266, 0.9063], ["Si", 0.9929, 0.9465, 0.5047], ["O", 0.9111, 0.038, 0.5313], ["O", 0.2578, 0.9207, 0.631], ["O", 0.8395, 0.0086, 0.6732], ["O", 0.2059, 0.1102, 0.765], ["O", 0.2609, 0.7964, 0.4617], ["Si", 0.3745, 0.8298, 0.634], ["O", 0.7405, 0.826, 0.4577], ["O", 0.6226, 0.9645, 0.6557], ["O", 0.3306, 0.3502, 0.4306], ["O", 0.9103, 0.269, 0.9697], ["O", 0.3778, 0.397, 0.0028], ["O", 0.7894, 0.8309, 0.8587], ["O", 0.9778, 0.169, 0.8871], ["O", 0.0923, 0.0857, 0.6486], ["Si", 0.0024, 0.4472, 0.5109], ["O", 0.5899, 0.9593, 0.8302], ["Si", 0.2039, 0.3057, 0.5566], ["Si", 0.4187, 0.1916, 0.6917], ["Si", 0.2891, 0.0282, 0.9116], ["O", 0.9855, 0.466, 0.4624], ["O", 0.3104, 0.3974, 0.5707], ["Si", 0.5708, 0.5356, 0.4986], ["Si", 0.0397, 0.8148, 0.7632], ["Si", 0.0299, 0.2034, 0.6257], ["O", 0.0827, 0.7564, 0.9513], ["O", 0.0471, 0.4257, 0.9407], ["O", 0.3181, 0.1386, 0.6604], ["O", 0.9214, 0.1701, 0.5954], ["O", 0.8099, 0.8127, 0.7227], ["O", 0.3626, 0.8627, 0.5284], ["Si", 0.4072, 0.1598, 0.5219], ["O", 0.1565, 0.9956, 0.8938], ["Si", 0.027, 0.7107, 0.5443]]}, "definitions": "The barrier for holes is the channel's valence edge less the insulator's, and that for electrons is the insulator's conduction edge less the channel's. By our own rule, the glass's valence edge passes over one filled level for every 20 anions, which in oxides usually puts it 0.2 to 0.7 eV under the highest, and with nitrogen can put it further. Its conduction edge passes over up to as many empty levels that are spread over fewer than ten atoms.", "run_times": ["r²SCAN and HSE06 on the channel's crystal in our DFT code (8 atoms): 120 s on 16 vCPUs (Intel Xeon).", "melt, quench and vibrations of the glass with PET-MAD, 6 runs (117 atoms): 2,438 to 2,602 s each on 4 vCPUs (AMD EPYC).", "r²SCAN relaxation of the glass in our DFT code, 6 runs (117 atoms): 114 to 294 s each on 16 vCPUs (AMD EPYC, Intel Xeon).", "levels of the glass in our DFT code, once with HSE06 and twice with dielectric-dependent PBE0, 6 runs (117 atoms): 205 to 374 s each on 16 vCPUs (AMD EPYC, Intel Xeon).", "melt and quench of the insulator on the channel with PET-MAD, 10 runs (236 atoms): 714 to 3,580 s each on 16 vCPUs (AMD EPYC, Intel Xeon).", "r²SCAN relaxation of the stack in our DFT code, 10 runs (236 atoms): 109 to 450 s each on 16 vCPUs (AMD EPYC, Intel Xeon)."]}